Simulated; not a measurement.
{"formula": "Pb4ZrTi3O12", "space_group": "I4mm", "property": "point defect", "of": {"defect": "F on O's site", "site": ["O", "2a", 0, 0, 0.0594]}, "method": {"name": "HSE06 supercell at one k-point, with the atoms held where r²SCAN left them after a search in PBEsol, and corrected for its size", "program": "VASP 6.6.1, with our DFT code for the band gap and the permittivities, and pydefect 0.10.1 for the correction", "known_error": "Twenty donors' levels were 0.13 eV from measured ones on average, but the eight deeper than 0.1 eV were 0.3 off and the worst 1.2."}, "notes": ["Only the nearest neighbours are listed, so longer bonds may be left out.", "In such a compound of Pb and Ti, HSE06's gap may be too wide as well as too narrow, and the levels' depths err with it.", "The remaining notes are on the crystal's structure and ground state.", "The gap in r²SCAN is typically 20 to 30% too narrow, by our tests."], "caution": "Some of these results are doubtful; see the notes after them.", "structure": {"cell": {"a": 7.869, "c": 8.669}, "sites": [["Pb", "8c", 0.241, 0.241, 0], ["Zr", "2a", 0, 0, 0.2853], ["Ti", "2a", 0, 0, 0.7703], ["Ti", "4b", 0, 0.5, 0.2744], ["O", "2a", 0, 0, 0.0594], ["O", "2a", 0, 0, 0.5675], ["O", "4b", 0, 0.5, 0.0734], ["O", "8d", 0.2482, 0, 0.8185], ["O", "8d", 0.2601, 0, 0.3261]], "relaxed_in": "r²SCAN", "starting_structure": "an ordered model of a disordered alloy, made by putting other elements into a structure from the Materials Project or the Crystallography Open Database and relaxing it with the learned potential PET-OMat"}, "values": {"host_band_gap_eV": 3.33, "stable_charges": null, "transition_levels": [{"charges": "+1/0", "above_valence_band_eV": null, "below_conduction_band_eV": null}]}, "ground_state": {"method": "r²SCAN", "program": "our DFT code", "energy_above_hull_meV_per_atom": 17, "magnetic_order": "none"}, "notes_on_the_results": {"notes": ["Charges from +1 to −1 were calculated, in a supercell of 80 atoms whose images lie 11.1 Å apart. There, at one mean-value k-point, away from Γ, VASP relaxed nine defect structures with PBEsol, and then, with r²SCAN, the best at each charge that the defect held. A relaxation stops, often at its first step in the second functional, once it is predicted to gain under 4 meV more in the first or 8 meV in the second, and that gain is counted. One that runs out of steps may have up to 50 meV left. The size correction (after Kumagai and Oba) uses a static permittivity of 20 to 99 by axis. Of three sites it is on the one that is lowest at a charge of +1, by 0.07 and 0.15 eV in PBEsol. Its other charges were started only there, and on another site its levels may differ. Of the five sites that O has, only three were calculated.", "VASP then ran HSE06 on two of the defect's structures and on the perfect cell, with the atoms held. Those are the states that were stable in r²SCAN or might become so, and the hybrid hasn't tested any other charge. The valence-band top is the perfect cell's highest level, moved by r²SCAN's step from its k-point to the true top, and the gap of 3.3 eV is HSE06's by our DFT code. These values leave out spin–orbit coupling, which narrows the ground state's gap by 0.02 eV.", "The study in r²SCAN has these doubts. An electron traps itself beside it by 0.24 eV, and in the perfect crystal by 0.26 eV, so the defect hardly binds it, and the energy and levels at a charge of 0 aren't counted. The hybrid ran only on its structures, so a level beside a charge of 0 isn't settled here either.", "As the Fermi level rises through the gap, the defect's charge seems to go from +1 to 0. (+1/0) isn't settled, and came out 2.99 eV above the valence-band top and 0.34 eV below the conduction-band bottom. No negative state was found to be stable in the gap (but no starting structure put a second electron into the first one's distortion).", "Counting from the valence-band top, the study from r²SCAN's energies, in the same gap, has (+1/0) at 3.09 eV. That study's energy at a charge of 0 isn't plain r²SCAN's, whose self-interaction tends to spread a carrier. The trapped electron's energy is taken from its orbital, as calculated in the same structure without that carrier. Not all of that study's levels are settled.", "At a charge of +1, it has 1 Zr at 2.11 Å, where O had 1 Zr at 1.96 Å. At a charge of 0, with one unpaired electron and 76% of the atoms' spin on one Ti, it has 1 Zr at 2.13 Å, where O had 1 Zr at 1.96 Å.", "At a charge of 0, HSE06 leaves a force of 1.0 eV/Å, net of any in the perfect cell, on an atom, so that state might gain up to some tenths of an eV by relaxing."]}, "run_times": {"this_property": ["Our DFT code, r²SCAN single point (20 atoms, 32 k-points): 10 s on 4 vCPUs (AMD EPYC).", "Our DFT code, HSE06 single point (20 atoms, 32 k-points): 41 s on 16 vCPUs (AMD EPYC).", "Our DFT code, r²SCAN single point with band energies (20 atoms, 4×4×4 k-mesh, bands at 4 k-points): 15 s on 4 vCPUs (AMD EPYC).", "Our DFT code, r²SCAN DFPT Γ-point phonons, permittivity and Born charges with their ground state (20 atoms, 75 k-points, 75-point k-mesh for the density and further k-points of its own for the field's response): 69 s on 16 vCPUs (AMD EPYC).", "Our DFT code, r²SCAN DFPT Γ-point phonons with their ground state (20 atoms, 6×6×6 k-mesh): 2.3 min on 16 vCPUs (AMD EPYC).", "pydefect, finite-size charge corrections, 12 runs: 2 to 4 s each on 4 vCPUs, summing to 33 s.", "Its runs, timed or not, include those on the perfect crystal, and the semilocal search for the defect's structures."]}}